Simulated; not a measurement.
{"formula": "TiW3", "space_group": "Fm-3m", "property": "Raman spectrum", "method": {"name": "harmonic modes at Γ, from force constants by perturbation theory in r²SCAN", "program": "The DFT code, with our own scripts for the modes and their symmetries", "known_error": "In our tests on 8 metals, half of 23 measured Raman lines were met within 2.1%, but three were 13 to 15% off."}, "notes": ["The lines' areas aren't calculated.", "The k-points can move a metal's low modes far: in our tests a denser mesh raised one by half in one metal, and made a large imaginary one real in another.", "The values leave out spin–orbit coupling."], "caution": "Some of these results are doubtful; see the notes after them.", "structure": {"cell": {"a": 6.32}, "sites": [["Ti", "4a", 0, 0, 0], ["W", "4b", 0.5, 0.5, 0.5], ["W", "8c", 0.25, 0.25, 0.25]], "relaxed_in": "r²SCAN", "starting_structure": "an ordered model of a disordered alloy, made by putting other elements into a structure from the Materials Project or the Crystallography Open Database and relaxing it with the learned potential PET-OMat"}, "values": {"lines_allowed_by_symmetry": 1, "strongest_line_cm-1": 158, "strongest_line_percent_of_area": null, "strongest_line_efficiency_1e-9_per_cm_per_sr": null, "total_efficiency_1e-9_per_cm_per_sr": null, "lines": [{"frequency_cm-1": 158, "symmetry": "T2g", "kinetic_energy_and_motion": "W 100%"}], "optical_modes_by_where_symmetry_allows_them": {"Raman": "T2g", "infrared": "2T1u"}}, "ground_state": {"method": "r²SCAN", "program": "dft", "energy_above_hull_meV_per_atom": 35, "magnetic_order": "none"}, "notes_on_the_results": {"notes": ["In r²SCAN the crystal has no gap, so any laser would be in resonance.", "A separate calculation of its harmonic spectrum, by frozen waves, found no imaginary mode at its own wavevectors.", "The remaining notes are on the crystal's structure and ground state.", "Another structure of this formula, one built by analogy with a form of TiMo₃, in space group Immm, lies 12 meV per atom below the crystal."]}, "run_times": {"this_property": ["r²SCAN DFPT Γ-point phonons with their ground state (4 atoms, 15×15×15 k-mesh): 1.9 min on 16 vCPUs (AMD EPYC)."]}}